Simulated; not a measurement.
{"formula": "In4As3Se", "space_group": "I-42m", "property": "plasma frequency and Fermi velocity", "method": {"name": "r²SCAN+rVV10", "program": "The DFT code and BoltzTraP2 26.3.1", "known_error": "In our tests on 28 metals, its plasma frequencies missed the measured ones by 13% in the median and were mostly too high, most of all in the magnets Fe and FeSn, at 1.7 and 2.6 times the measured."}, "notes": ["BoltzTraP2 interpolated the bands from 1352 irreducible k-points. The sums over the Fermi surface are at 300 K, without spin–orbit coupling. The plasma frequency is Drude's, unscreened. All electrons are taken to have one mean free path λ, which isn't calculated. Correlations that make electrons heavier are left out."], "structure": {"cell": {"a": 6.181, "c": 12.36}, "sites": [["In", "8i", 0.2431, 0.2431, 0.1281], ["As", "2a", 0, 0, 0], ["As", "4d", 0, 0.5, 0.25], ["Se", "2b", 0, 0, 0.5]], "relaxed_in": "r²SCAN+rVV10", "starting_structure": "a calculated one from the Materials Project"}, "values": {"plasma_frequency_eV": 3.52, "rms_fermi_velocity_1e5_m_per_s": 7.32, "resistivity_times_mean_free_path_1e-16_ohm_m2": 29.6, "lowest_plasma_frequency_eV": 3.36, "highest_plasma_frequency_eV": 3.6, "resistivity_times_mean_free_path_along_best_axis_1e-16_ohm_m2": 28.7, "resistivity_times_mean_free_path_along_worst_axis_1e-16_ohm_m2": 31.6}, "ground_state": {"method": "r²SCAN+rVV10", "program": "dft", "energy_above_hull_meV_per_atom": 104, "magnetic_order": "none"}, "notes_on_the_results": {"notes": ["The plasma frequency is 3.60 eV in the ab plane and 3.36 along c, with a root mean square of 3.52. On their own k-mesh, these sums have 0.26 states per eV and atom at the Fermi level.", "The resistivity times λ is 28.7 × 10⁻¹⁶ Ω m² in the ab plane and 31.6 along c, with a harmonic mean of 29.6."]}, "run_times": {"this_property": ["r²SCAN+rVV10 single point with band energies (8 atoms, 200 k-points, bands at 46 k-points): 30 s on 4 vCPUs (AMD EPYC).", "r²SCAN+rVV10 single point with band energies, 6 runs (8 atoms, 200 k-points): from 14 s (bands at 89 k-points) to 69 s (bands at 1,352 k-points) on 16 vCPUs (AMD EPYC), summing to 3.0 min.", "BoltzTraP2, band interpolation and Boltzmann transport, 4 runs (8 atoms): from 3 s (2 bands, 46 irreducible k-points) to 16 s (4 bands, 1,352 irreducible k-points) on 4 vCPUs (AMD EPYC), summing to 28 s.", "Together these used 52 vCPU-minutes."]}}